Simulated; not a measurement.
{"step": "CH3CH(CH3)OH* → CH3CH(CH3)O* + H*", "covered_by": "CO*, 12 in the cell, or 10.7 a nm²", "face": "Mo(110)", "about": "Part of a network of reactions for the thermal atomic layer deposition of Mo on itself. The slab was cut from the crystal at rev-vdW-DF2's lattice (a = 3.149 Å), and is 6.7 Å thick, with its lowest 50% of atoms held. In rev-vdW-DF2's tests of this slab with Cl, CO and an adatom, a finer k-mesh than the energies' moved an energy of adsorption by up to 0.03 eV (1.5%), a wider cell (where the site was the same) by 0.02 eV (0.8%), and more held layers by 0.02 eV (0.9%), where the percentages are of those energies' mean size. ", "method": "Plane-wave PAW DFT in our DFT code. rev-vdW-DF2 made the structures and vibrations, from starts that learned potentials proposed, and r²SCAN+rVV10, optB88-vdW and RPBE are single points on those structures. optB88-vdW is close kin to rev-vdW-DF2, so their agreement shows little. RPBE has no dispersion, so it binds large fragments too weakly, to the slab and to each other. A star marks what is adsorbed. Energies are electronic, with no zero-point energy unless they say so. PET-MAD ran with D3 dispersion. The slab is Mo64, with its lowest 32 atoms held, in a cell of 1.12 nm² by 25 Å, with a dipole correction. Its k-mesh is 2×2 shifted for structures and 3×3 for energies, which are extrapolated from a Gaussian smearing of 0.2 eV. Each energy had a search for lower electronic states. rev-vdW-DF2's also tested for a magnet, and the other methods have spin only where it found one. In a bond or a structure the slab's atoms are marked (s) and the layer's (l), and z is from the slab's highest atom under the layer alone. Atoms count as bonded within 1.22 times the sum of their covalent radii plus 0.1 Å, and hollows of different stacking aren't told apart. Wavenumbers are with the slab held still, so by the reduced mass the stretch of a bond to one of its atoms is too low, by up to about half where that atom is much the lighter. The layer is held still too, so the stretch of a heavy atom's bond to one of its light atoms can be several times too low. The layer's copies are spectators, and whatever the equation names is added to them. Every structure has that same count, which stay whole on the slab but are arranged anew, and its energy is taken against the layer alone, as its own search arranged it, which needn't be the lowest way. What is added can squeeze the spectators into the rest of a small cell, which can cost more than on a wide face at this coverage. Only a metal atom that is added, bare or in a complex, may bond to spectators, and not if one of its ligands is their like. Any other bond to one counts as another species, and so as another step. Whether such a layer would form, or last at a process's temperature, isn't tested here. Each reactant and product is at its lowest found, in a cell of its own with the whole layer.", "the_layer_alone_in_rev-vdW-DF2": {"copies_by_their_bonds": {"C to 1 Mo": 8, "C to 3 Mo": 4}}, "search": "The learned potential PET-MAD began 18 scans and 40 guesses with the bonds half made, tried tops in 64 further arrangements of the spectators, and refined the lowest. DFT tried 2 of its lowest paths, and a lower one may exist. Moves between sites, of the spectators too, are taken to be faster than the step.", "known_errors": ["Against 15 barriers of small molecules on Ru, Rh, Ir and NiAl, derived from measurements (three are those of functionals that match molecular beams, one of them RPBE), the mean absolute error was 0.41 eV (46% of the mean size) in rev-vdW-DF2, 0.50 (55%) in r²SCAN+rVV10, 0.35 (39%) in optB88-vdW and 0.16 (18%) in RPBE. On average rev-vdW-DF2 put the 7 from the gas 0.56 eV (77%) too low, the 5 splittings on the surface 0.29 eV (31%) too low and the 3 recombinations 0.28 eV (22%) too high. In rev-vdW-DF2, 29 differences between them of over 0.2 eV (0.87 on average) were 58% off, and 86% had the right sign. So rev-vdW-DF2 missed our pass mark (0.2 eV and 25%, with differences under 50% off and 85% right in sign). RPBE met it. Trends between faces are barely tested. No measured case had a halogen, a precursor or a large ligand, or was on Mo or a silicide.", "That check is of clean faces. Among spectators only two values were checked, water's binding among O on Ru and CO's barrier to burning among O on Rh (with 0.44 of a layer, against the measured 0.5), and the mean absolute error was 0.18 eV (20% of the mean size) in rev-vdW-DF2, 0.33 (37%) in r²SCAN+rVV10, 0.18 (21%) in optB88-vdW and 0.27 (30%) in RPBE. These are too few for a pass.", "A lower arrangement may exist. A fragment that is no step's reactant has seldom had such a start.", "Of 161 random states and tops on covered faces, a search twice as long from another seed found one lower by over 0.1 eV for 29 (18%), by 1.12 eV at most, and only a higher one for 25. It found one for 1 of the 2 that had none.", "In 14 random cases with no spin in the narrower cells, VASP's r²SCAN+rVV10 gave the saddles' heights over their two ends within 0.008 eV of this program's on average (1.0% of their mean size), and 0.04 eV at worst."], "outcome": "The top is a saddle that was converged on DFT's forces, with a negative curvature along its mode. DFT relaxations from its two sides gave the structures before and after it. Those could stop at 0.05 eV/Å, so either may be a shelf and no true minimum.", "top_above_the_reactants_eV": {"covered": {"rev-vdW-DF2": 0.86, "r²SCAN+rVV10": 0.65, "optB88-vdW": 1.01, "RPBE": 2.57, "range": "1.92 eV, 151% of their mean size (0.36 eV without RPBE)"}, "clean": {"rev-vdW-DF2": 0.28, "r²SCAN+rVV10": 0.29, "optB88-vdW": 0.3, "RPBE": 0.37}}, "top_above_the_free_molecule_eV": {"covered": {"rev-vdW-DF2": 0.62, "r²SCAN+rVV10": 0.39, "optB88-vdW": 0.65, "RPBE": 2.69, "range": "2.30 eV, 211% of their mean size (0.26 eV without RPBE)", "signs": "agree"}, "clean": {"rev-vdW-DF2": -0.75, "r²SCAN+rVV10": -0.9, "optB88-vdW": -0.78, "RPBE": 0.24}}, "rise_of_the_top_from_the_clean_face_eV": {"rev-vdW-DF2": 1.36, "r²SCAN+rVV10": 1.29, "optB88-vdW": 1.43, "RPBE": 2.45, "range": "1.16 eV, 71% of their mean size (0.14 eV without RPBE)", "signs": "agree"}, "rates": {"about": "By transition-state theory, at kT/h over the highest in free energy of the top and the two sides, with no tunnelling, diffusion or count of equivalent paths. Where two fragments meet, a constant is per site, and is to be multiplied by both coverages. The adsorbate's atoms vibrate harmonically on a rigid slab, with imaginary modes and those under 50 cm⁻¹ raised to that, which understates the entropy of what is loosely bound. They leave out the layer's own vibrations and the entropy of its arrangements. The products apart have no energy here, so no rise to them is counted.", "°C": [200, 300, 400], "forward": {"rev-vdW-DF2_zero_point_change_to_the_top_eV": -0.16, "rev-vdW-DF2_prefactor_over_the_top_at_300_°C_per_s": "2.3e+10", "log10_rate_constant_per_s": {"rev-vdW-DF2": [2.9, 4.2, 5.1], "r²SCAN+rVV10": [5.1, 6.0, 6.7], "optB88-vdW": [1.3, 2.9, 4.0], "RPBE": [-15.3, -10.8, -7.7], "range": [20.4, 16.8, 14.4], "range_without_RPBE": [3.8, 3.1, 2.7]}}, "from_the_gas": {"about": "Of an ideal gas that is trapped at every collision, and then either leaves or takes this step, on 15 sites a nm². It assumes a free way to where the path begins, which may be a ready hole in the layer, so the real chance may be orders of magnitude lower.", "collisions_per_site_and_s_at_10_Pa": [10000.0, 9500.0, 8700.0], "log10_chance_per_collision_if_the_way_in_is_free": {"rev-vdW-DF2": [-10.7, -9.7, -8.9], "r²SCAN+rVV10": [-8.4, -7.7, -7.3], "optB88-vdW": [-11.1, -10.0, -9.2], "RPBE": [-32.8, -27.9, -24.4], "range": [24.4, 20.2, 17.1], "range_without_RPBE": [2.7, 2.3, 1.9]}}}, "in_rev-vdW-DF2": {"apart": {"CH3CH(CH3)OH*": "it lies clear of the slab", "H*": "H to 3 Mo"}, "along_the_path": {"before": {"eV_against_the_top_on_the_structures_mesh": -0.75, "parting_O11–H12_Å": 0.98, "bonded": "O to 2 Mo"}, "top": {"eV_against_the_top_on_the_structures_mesh": 0.0, "parting_O11–H12_Å": 1.36, "bonded": "O to 2 Mo; H to 2 Mo"}, "after": {"eV_against_the_top_on_the_structures_mesh": -1.28, "parting_O11–H12_Å": 2.57, "bonded": "O to 3 Mo; H to 2 Mo"}}, "at_the_top": {"bonds_to_the_slab_Å": {"O11–Mo(s)": [2.23, 2.23], "H12–Mo(s)": [2.0, 2.17]}, "own_bonds_Å": {"C1–C5": 1.51, "C5–C7": 1.51, "C5–O11": 1.53}, "bader_charge_e": -0.27, "bader_charges_e": {"C1": 0.03, "C5": 0.35, "C7": 0.03, "O11": -1.03}, "work_function_eV": {"the_layer_alone": 6.63, "with_it": 5.97}, "wavenumbers_cm-1": "1244i 109 149 177 188 198 229 297 352 407 427 471 504 656 875 905 924 968 1051 1126 1158 1291 1317 1357 1374 1424 1431 1440 1458 2964 2971 3019 3031 3041 3071 3086", "to_the_nearest_spectators_Å": ["H12–C(l) 1.99", "H6–O(l) 2.21", "H2–O(l) 2.44"], "structure_Å": "C1 0.00 0.00 3.84; H2 0.43 -0.84 3.28; H3 -0.25 -0.38 4.84; H4 0.74 0.80 3.95; C5 -1.29 0.50 3.24; H6 -2.00 -0.33 3.15; C7 -1.87 1.63 4.08; H8 -2.25 1.19 5.01; H9 -1.10 2.37 4.33; H10 -2.71 2.14 3.59; O11 -1.15 0.98 1.80; H12 -0.93 2.26 1.40; Mo(s) -2.48 1.08 0.02; Mo(s) 0.17 1.03 0.00; Mo(s) -0.66 3.64 -0.02; C(l) -1.10 4.19 1.87; O(l) -4.11 0.29 2.86; O(l) -0.97 -2.79 2.85"}}, "notes": ["CH3CH(CH3)OH* is bound differently on the clean face (O to 2 Mo), so the two faces' values are of unlike states.", "In RPBE the reactant lies above the free molecule at this structure, so barriers and rates from that state mean little there."], "run_times": ["a search for a fragment's layers with the learned potential PET-MAD (104 atoms): 2,762 s on 16 vCPUs (AMD EPYC).", "anneals by molecular dynamics, and relaxations with a learned potential, and not DFT (88 atoms): 91 s on one shared H100.", "relaxations with a learned potential, and not DFT (88 atoms): 1 s on one shared H100.", "rev-vdW-DF2 relaxation of a slab in our DFT code, 4 runs (88 atoms): 81 to 189 s each on 16 vCPUs (AMD EPYC).", "rev-vdW-DF2 single point on a slab in our DFT code, with a search for lower electronic states, 4 runs (88 to 100 atoms): 43 to 550 s each on 16 vCPUs (AMD EPYC, Intel Xeon).", "a search for a fragment's poses with the learned potential PET-MAD (76 atoms): 435 s on 16 vCPUs (AMD EPYC).", "a search for a step's saddles with the learned potential PET-MAD, 2 runs (76 to 100 atoms): 920 to 1,982 s each on 16 vCPUs (AMD EPYC, Intel Xeon).", "a search for a fragment's poses among spectators with the learned potential PET-MAD (100 atoms): 382 s on 16 vCPUs (AMD EPYC).", "rev-vdW-DF2 search for a saddle and its ends in our DFT code, with the learned potential PET-MAD choosing the steps (100 atoms): 802 s on 16 vCPUs (AMD EPYC).", "r²SCAN+rVV10 single point on a slab in our DFT code, with a search for lower electronic states, 2 runs (88 to 100 atoms): 214 to 322 s each on 16 vCPUs (AMD EPYC, Intel Xeon).", "optB88-vdW single point on a slab in our DFT code, with a search for lower electronic states, 2 runs (88 to 100 atoms): 65 to 100 s each on 16 vCPUs (AMD EPYC, Intel Xeon).", "RPBE single point on a slab in our DFT code, with a search for lower electronic states, 2 runs (88 to 100 atoms): 53 s each on 16 vCPUs (AMD EPYC).", "rev-vdW-DF2 force constants of an adsorbate by finite differences in our DFT code, 2 runs (100 atoms): 650 to 1,598 s each on 16 vCPUs (AMD EPYC, Intel Xeon)."]}